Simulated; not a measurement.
{"formula": "LiGdPdSn", "space_group": "F-43m", "property": "Bader charges", "method": {"name": "r²SCAN, with Bader's analysis of the density", "program": "our DFT code", "known_error": "In our tests on over 100 crystals, our DFT code's and VASP's mean charges of an element differed by 0.01 e in the median, and by about 0.3 e at most, in perchlorates, where our DFT code's match a calculation with all the electrons."}, "notes": ["A Bader charge is not an oxidation state: in a salt it's usually smaller, and in an alloy it also counts how the atoms share the space.", "Our own script averages the atoms' charges, and gives any maximum of the density on a bond between two like atoms of a non-metal or metalloid to those atoms.", "The values leave out spin–orbit coupling.", "The remaining notes are on the crystal's structure and ground state.", "In an intermetallic compound, boride, carbide or silicide of a transition metal, the gap in r²SCAN can be too wide as well as too narrow.", "r²SCAN can choose the wrong magnetic order, or give one to a crystal that really has none."], "structure": {"cell": {"a": 6.755}, "sites": [["Li", "4a", 0, 0, 0], ["Gd", "4c", 0.25, 0.25, 0.25], ["Pd", "4b", 0.5, 0.5, 0.5], ["Sn", "4d", 0.75, 0.75, 0.75]], "relaxed_in": "r²SCAN", "starting_structure": "a calculated one from the Open Quantum Materials Database"}, "values": {"mean_charges_e": {"Li": 0.84, "Gd": 1.39, "Pd": -1.31, "Sn": -0.92}, "mean_basin_volumes_Å3": {"Li": 3.6, "Gd": 18.5, "Pd": 24.6, "Sn": 30.2}}, "ground_state": {"method": "r²SCAN", "program": "our DFT code", "energy_above_hull_meV_per_atom": 0, "magnetic_order": "antiferromagnetic"}, "run_times": {"this_property": ["Our DFT code, r²SCAN single point with Bader charges (8 atoms, 1,372 k-points, spin-polarised): 36 s on 16 vCPUs (AMD EPYC)."]}}